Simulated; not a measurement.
{"formula": "NaH3Se2O6", "space_group": "P2_1/c", "property": "relaxed structure and ground state", "method": {"name": "AM05", "program": "VASP 6.6.1", "in_general": "The crystal is relaxed with density functional theory in VASP, a plane-wave PAW code, using AM05, a GGA functional, with spin. DFT starts from a learned potential's guess (PET-MAD or PET-OMat) where that lies near the starting structure, and from the starting structure too where the guess goes far. A few collinear magnetic orders are tried wherever a moment survives, and the relaxation keeps the starting symmetry unless such an order lowers it. All this is at 0 K, for perfectly ordered crystals, without zero-point energy, spin–orbit coupling, a Hubbard U or long-range dispersion forces. VASP gives the energies, forces and stresses, and our own optimiser moves the atoms and the cell, with the stress corrected for the finite cutoff.", "caveats": ["In the real crystal, each H lies in one of two places at random. Here a third of them lie midway between those places, and the rest in one of them."]}, "structure": {"cell": {"a": 5.867, "b": 5.036, "c": 11.664, "beta": 117.4}, "sites": [["Na", "2a", 0, 0, 0], ["H", "2b", 0.5, 0, 0], ["H", "4e", 0.2758, 0.0346, 0.6678], ["Se", "4e", 0.3354, 0.6313, 0.8316], ["O", "4e", 0.1599, 0.7017, 0.1937], ["O", "4e", 0.3369, 0.6695, 0.4518], ["O", "4e", 0.347, 0.2065, 0.6431]], "relaxed_in": "AM05", "starting_structure": "a calculated one from the Materials Cloud three-dimensional crystals database, as copied in the data set Massive Atomic Diversity", "before_relaxation": {"space_group": "P2_1/c", "cell": {"a": 5.742, "b": 4.739, "c": 11.572, "beta": 118.09}, "sites": [["Na", "2a", 0, 0, 0], ["H", "2b", 0.5, 0, 0], ["H", "4e", 0.2693, 0.029, 0.672], ["Se", "4e", 0.331, 0.6072, 0.8315], ["O", "4e", 0.1386, 0.7033, 0.1956], ["O", "4e", 0.3416, 0.6914, 0.4582], ["O", "4e", 0.3522, 0.2077, 0.6484]]}}, "values": {"volume_Å3_per_atom": 12.75, "density_g_per_cm3": 3.04, "band_gap_eV": 4.42, "least_direct_gap_eV": 4.57, "magnetic_order": "none"}, "notes_on_the_results": {"notes": ["Relaxed NaH₃Se₂O₆: space group P2_1/c, 24 atoms in the primitive cell, 12.75 Å³ per atom, 3.04 g/cm³", "Neighbours: Na has 6 O (2 at 2.44, 2 at 2.45 and 2 at 2.51 Å) [NaO₆ octahedron, angles 82 to 98°]. H1 has 2 O at 1.21 Å (180° apart). H2 has 1 O at 1.06 Å, and faces 1 O at 1.47 Å (O–H···O 176°). Se has 3 O (1 at 1.68, 1 at 1.72 and 1 at 1.79 Å) [SeO₃ trigonal pyramid]. O1 has 1 H at 1.47 Å on another atom, 1 Se at 1.68 Å and 1 Na at 2.51 Å. O2 has 1 H at 1.21 Å, 1 Se at 1.72 Å and 1 Na at 2.44 Å. O3 has 1 H at 1.06 Å, 1 Se at 1.79 Å and 1 Na at 2.45 Å.", "Elemental O couldn't be calculated in AM05, so there is no formation energy.", "Magnetism: no moments survive from a start with parallel spins.", "Band gap (AM05): 4.42 eV, indirect, from Γ to a point near k = (0.5, 0.24, 0). The least direct gap is 4.57 eV, at a point near k = (0.48, 0.26, 0.03). Here k is in the reciprocal axes of the conventional cell."]}, "run_times": {"this_calculation": ["The learned potential PET-MAD, first guess at the structure, which DFT may not use (24 atoms): 14 s on 4 vCPUs (AMD EPYC).", "VASP, AM05 single point, 2 runs (24 atoms): 29 s (18 k-points, spin-polarised, light settings) and 71 s (64 k-points) on 32 vCPUs (AMD EPYC).", "The learned potential PET-OMat, finite-difference Hessian to precondition DFT's relaxation (24 atoms): 11 s on 4 vCPUs (AMD EPYC).", "VASP, AM05 relaxation (24 atoms, 18 k-points, 6 steps): 1.9 min on 32 vCPUs (Intel Xeon).", "VASP, AM05 single point with band energies (24 atoms, 36 k-points, bands at 137 k-points): 3.1 min on 32 vCPUs (AMD EPYC).", "Together these used 3.6 vCPU-hours."]}}